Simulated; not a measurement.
{"formula": "SbSe", "space_group": "Imm2", "property": "electric field gradients and quadrupole couplings", "method": {"name": "r²SCAN+rVV10", "program": "dft", "known_error": "In our tests on 74 crystals, 83 quadrupole couplings of various elements lay typically 10% from the measured ones, and within 25% four times in five, though small ones can be far off."}, "notes": ["The gradients are for atoms at rest. Vzz is the tensor's principal value of largest size. A coupling is the size of eQVzz/h, for the isotope's tabulated quadrupole moment Q (Stone, IAEA, INDC(NDS)-0833, 2021).", "Spin–orbit coupling is left out, which can move the gradients at and beside Sb. In our tests it moved some heavy elements' by next to nothing, and Bi's in Bi₂Se₃ by over half."], "caution": "Some of these results are doubtful; see the notes after them.", "structure": {"cell": {"a": 3.934, "b": 14.348, "c": 4.164}, "sites": [["Sb", "4d", 0, 0.103, 0], ["Se", "4d", 0, 0.3623, 0.0863]], "relaxed_in": "r²SCAN+rVV10", "starting_structure": "a calculated one from the Alexandria database"}, "values": {"sites": {"Sb": {"Vzz_1e21_V_per_m2": -24.7, "asymmetry": 0.36, "Vzz_axis": "at 86° to its shortest bond (to Se)", "isotope": "121Sb", "quadrupole_coupling_size_MHz": 324, "highest_NQR_line_MHz": 94.9}, "Se": {"Vzz_1e21_V_per_m2": -34.9, "asymmetry": 0.16}}}, "ground_state": {"method": "r²SCAN+rVV10", "program": "dft", "energy_above_hull_meV_per_atom": 93, "magnetic_order": "none"}, "notes_on_the_results": {"notes": ["By Löwdin's projections, Sb's p orbital along the axis of Vzz holds 1.10 electrons, and the two across it 0.84 each on average. These counts move charge from anions to cations, so they compare only between sites with like neighbours, and to about 0.03 electron. In our tests such counts followed large changes of a gradient, but not always those of about 10%.", "At Se, a coarser mesh of k-points may change the gradient by up to a quarter, or by 0.04 × 10²¹ V/m² where it is small.", "The remaining notes are on the crystal's structure and ground state.", "Another structure of this formula, one built by analogy with a form of BiSe, in space group P-3m1, whose strongest bonds, judged by their lengths, form layers, lies 71 meV per atom below the crystal.", "The ground state's bands, in r²SCAN+rVV10, touch or overlap only slightly, and that functional can close a real gap."]}, "run_times": {"this_property": ["r²SCAN+rVV10 single point with electric field gradients, 2 runs (4 atoms): 23 s (3,456 k-points) and 38 s (9,000 k-points) on 16 vCPUs (AMD EPYC).", "r²SCAN+rVV10 single point (4 atoms, 1,944 k-points): 15 s on 16 vCPUs (AMD EPYC).", "Together these used 20 vCPU-minutes."]}}